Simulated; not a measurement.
{"formula": "Cs2TlZrOF5", "space_group": "I4mm", "property": "orbital make-up of the electronic states", "method": {"name": "r²SCAN, with Löwdin's projections of the states", "program": "our DFT code", "known_error": "In our tests on 61 crystals, our DFT code and VASP agreed within 0.05 eV on a centre and 1 point on a share nine times in ten, but another choice of orbitals often changes a share by 10 to 60% of itself, and typically moves a centre by 0.1 eV, or by 0.3 for an early metal's d and 0.7 for a metal's p."}, "notes": ["Our DFT code projects the states on free atoms' orbitals, made orthogonal by Löwdin's method, and our own script averages over energy, so counts and shares are approximate.", "A shell's centre is the mean energy of the middle 80% of its filled states, over all its element's atoms, and its marks are the means around their 10% and 90% points. Its count includes its share of the bonds, so a formally empty shell has one too.", "What a shell has below the lowest energy that is counted, as in the 2s bands of N, O and F, is left out, so its count can be short.", "Energies are from the valence-band top, and states are counted down to −12 eV, or −17 for Cs 5p and Tl 6s. A shell may have gaps between its marks, so its centre is a mean and needn't be a level. Weight in a distant band can pull a mark far out, and the centre too.", "The shares of the highest filled and the lowest empty state are means over any states that are degenerate with them. Those within 0.3 eV can differ, since a flatter band nearby can outweigh that state.", "The rest of the states lies in shells that aren't named, such as most elements' outer s, or in no orbital, as between the atoms. Most metals' empty p shells aren't projected on, so their neighbours' counts and shares take in part of that weight.", "The empty d shell of Cs isn't projected on, so the other atoms' shares take in part of that weight.", "These states are calculated without spin–orbit coupling, which would split Cs 5p and Tl 6p.", "The remaining notes are on the crystal's structure and ground state.", "The gap of a halide in r²SCAN is typically 25 to 35% too narrow, by our tests.", "With spin–orbit coupling a gap in r²SCAN is usually too narrow, so it needn't be nearer the real one than the gap without."], "structure": {"cell": {"a": 6.73, "c": 9.439}, "sites": [["Cs", "4b", 0, 0.5, 0], ["Tl", "2a", 0, 0, 0.231], ["Zr", "2a", 0, 0, 0.7653], ["O", "2a", 0, 0, 0.9657], ["F", "2a", 0, 0, 0.5378], ["F", "8c", 0.2155, 0.2155, 0.7417]], "relaxed_in": "r²SCAN", "starting_structure": "a calculated one from the Materials Project"}, "values": {"filled_shells": {"Cs 5p": {"electrons_per_atom": 5.9, "centre_eV": -7.23, "lower_mark_eV": -7.4, "upper_mark_eV": -6.7}, "Tl 6s": {"electrons_per_atom": 1.8, "centre_eV": -2.63, "lower_mark_eV": -5.5, "upper_mark_eV": -0.2}, "Tl 6p": {"electrons_per_atom": 0.5, "centre_eV": -3.81, "lower_mark_eV": -7.3, "upper_mark_eV": -0.4}, "Zr 4d": {"electrons_per_atom": 1.7, "centre_eV": -3.69, "lower_mark_eV": -5.6, "upper_mark_eV": -0.9}, "O 2p": {"electrons_per_atom": 4.9, "centre_eV": -1.13, "lower_mark_eV": -2.8, "upper_mark_eV": -0.4}, "F 2p": {"electrons_per_atom": 5.6, "centre_eV": -3.75, "lower_mark_eV": -5.0, "upper_mark_eV": -2.5}}, "shares_within_0.3_eV_of_the_valence_band_top_percent": {"O 2p": 40, "Tl 6s": 29, "F 2p": 17, "Tl 6p": 4, "Zr 4d": 3, "the rest": 6}, "shares_within_0.3_eV_of_the_conduction_band_bottom_percent": {"Zr 4d": 40, "Tl 6p": 36, "F 2p": 5, "the rest": 18}, "shares_of_the_highest_filled_state_percent": {"O 2p": 39, "Tl 6s": 30, "F 2p": 20, "Tl 6p": 3, "Zr 4d": 2, "the rest": 6}, "shares_of_the_lowest_empty_state_percent": {"Tl 6p": 56, "Zr 4d": 8, "F 2p": 2, "Tl 6s": 1, "the rest": 33}}, "ground_state": {"method": "r²SCAN", "program": "our DFT code", "energy_above_hull_meV_per_atom": 27, "magnetic_order": "none"}, "notes_on_the_results": {"notes": ["The highest energy at which Cs 5p holds most of the states is −6.98 eV, and the next band begins 1.25 eV above that."]}, "run_times": {"this_property": ["Our DFT code, r²SCAN single point with density of states (10 atoms, 6×6×6 k-mesh, 12×12×12 k-mesh for the density of states): 37 s on 16 vCPUs (Intel Xeon)."]}}